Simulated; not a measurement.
{"series": "on amorphous Ta₂O₅ with 4.7 OH per nm²: first M(NEtMe)₄ binds at O–H and loses NEtMe as HNEtMe; and in this step the grafted group loses NEtMe as HNEtMe to another O–H", "what_changes": "the central atom M", "about": "These values are gathered from the members' own records, and the series may have further members that aren't given here. A pair of members is compared in the methods that have both. The methods disagree on it if two put it in opposite orders, each by more than any stated margin, and it's otherwise too close to tell if one is within that margin. Signs are counted likewise. A percentage is null where the mean size is within the margin. Agreement between methods doesn't show that they're right.", "quantities": [{"quantity": "the reaction energy, in eV", "methods_and_checks": ["Plane-wave PAW DFT on slabs in the DFT code, with no zero-point terms. A learned potential proposed the structures, r²SCAN+rVV10 converged them, and any other method is a single point on those. This sort of step missed our check against measurements. Against 4 measured apparent activation energies, of silanes with silica's OH and of water with Al–CH₃, with zero-point terms added, r²SCAN+rVV10 was off by 0.27 eV on average (31% of their mean size), and too low in 2. On the same structures the error was 0.26 eV (30%) in HSE06-D3(BJ), 0.28 eV (33%) in rev-vdW-DF2, 0.48 eV (56%) in RPBE. Of 5 differences over 0.3 eV between those cases, r²SCAN+rVV10 had the right sign in 3, and was off by 0.45 eV (55%) on average. One reference was measured in supercritical CO₂, and one is our slope through two measured rates. No barrier of a metal precursor, or on a nitride, was checked. As a rough test of energies, one molecule's ligand exchanges in r²SCAN+rVV10 released this share of a whole cycle's measured heat, which includes the film's condensation: 72% for Al₂O₃. RPBE has no dispersion term, so can put a state that dispersion binds, as it does a large adsorbed molecule, far too high. The methods' agreement is therefore also counted without it."], "members": [{"member": "Hf", "note": "Its own record lists a doubt. Its step draws two distant sites together, and its energies may be far lower at a closer pair. It lies at whichever site of one amorphous patch its own search chose, so a difference from another member can be that of their sites.", "r²SCAN+rVV10": -0.22, "HSE06-D3(BJ)": -0.3, "rev-vdW-DF2": -0.28, "RPBE": -1.5, "ωB97M-V": -0.26}, {"member": "Zr", "note": "Its own record lists a doubt. Its step draws two distant sites together, and its energies may be far lower at a closer pair. In RPBE another of its products lies lower. It lies at whichever site of one amorphous patch its own search chose, so a difference from another member can be that of their sites.", "r²SCAN+rVV10": -0.42, "HSE06-D3(BJ)": -0.43, "rev-vdW-DF2": -0.35, "RPBE": -0.6, "ωB97M-V": -0.56}], "agreement": {"margin": 0.03, "all methods but RPBE": {"on_each_member's_sign": {"agree": 2, "disagree": 0}, "on_each_pair's_order": {"agree": 1, "disagree": 0}}, "all methods": {"on_each_member's_sign": {"agree": 2, "disagree": 0}, "on_each_pair's_order": {"agree": 0, "disagree": 1}}, "HSE06-D3(BJ) against r²SCAN+rVV10": {"on_each_member's_sign": {"agree": 2, "disagree": 0}, "on_each_pair's_order": {"agree": 1, "disagree": 0}, "mean_difference": -0.045, "mean_absolute_difference_as_percent_of_the_mean_size": 14.1, "mean_absolute_difference_in_changes_between_members_as_percent_of_their_mean_size": 35.0}, "rev-vdW-DF2 against r²SCAN+rVV10": {"on_each_member's_sign": {"agree": 2, "disagree": 0}, "on_each_pair's_order": {"agree": 1, "disagree": 0}, "mean_difference": 0.005, "mean_absolute_difference_as_percent_of_the_mean_size": 20.3, "mean_absolute_difference_in_changes_between_members_as_percent_of_their_mean_size": 65.0}, "ωB97M-V against r²SCAN+rVV10": {"on_each_member's_sign": {"agree": 2, "disagree": 0}, "on_each_pair's_order": {"agree": 1, "disagree": 0}, "mean_difference": -0.09, "mean_absolute_difference_as_percent_of_the_mean_size": 28.1, "mean_absolute_difference_in_changes_between_members_as_percent_of_their_mean_size": 50.0}, "RPBE against r²SCAN+rVV10": {"on_each_member's_sign": {"agree": 2, "disagree": 0}, "on_each_pair's_order": {"agree": 0, "disagree": 1}, "mean_difference": -0.73, "mean_absolute_difference_as_percent_of_the_mean_size": 228.1, "mean_absolute_difference_in_changes_between_members_as_percent_of_their_mean_size": 550.0}}}]}